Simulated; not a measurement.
{"formula": "CaZnGe2O6", "space_group": "C2/c", "property": "point defect", "of": {"defect": "Ca on Zn's site"}, "method": {"name": "DD-RSH-CAM supercell at one k-point, with the atoms held where r²SCAN left them after a search in PBEsol, and corrected for its size", "program": "VASP 6.6.1, with our DFT code for the band gap and the permittivities, and pydefect 0.10.1 for the correction"}, "notes": ["Charges from +2 to −2 were calculated, in a supercell of 80 atoms whose images lie 10.2 Å apart. There, at one mean-value k-point, away from Γ, VASP relaxed 17 defect structures with PBEsol, and then, with r²SCAN, the best at each charge that the defect held. A relaxation stops, often at its first step in the second functional, once it is predicted to gain under 4 meV more in the first or 8 meV in the second, and that gain is counted. One that runs out of steps may have up to 50 meV left. The size correction (after Kumagai and Oba) uses a static permittivity of 9.9 to 10.4 by axis.", "An electron that might trap itself beside it wasn't sought. Only the nearest neighbours are listed, so longer bonds may be left out.", "In our tests on nine oxides of Zn, Cd or main-group metals, DD-RSH-CAM's gap was always wider than the measured one, by 0.7 eV on average. So this gap may be too wide, and levels may lie nearer one edge or both than is given.", "The remaining notes are on the crystal's structure and ground state.", "The gap in r²SCAN is typically 20 to 30% too narrow, by our tests."], "caution": "Some of these results are doubtful; see the notes after them.", "values": {"host_band_gap_eV": 6.35, "stable_charges": null, "transition_levels": [{"charges": "+1/0", "above_valence_band_eV": null, "below_conduction_band_eV": null}]}, "structure": {"cell": {"a": 10.173, "b": 8.958, "c": 5.434, "beta": 105.26}, "sites": [["Ca", "4e", 0, 0.1956, 0.25], ["Zn", "4e", 0, 0.5916, 0.25], ["Ge", "8f", 0.2157, 0.0986, 0.7732], ["O", "8f", 0.1085, 0.4076, 0.1343], ["O", "8f", 0.1372, 0.2631, 0.6564], ["O", "8f", 0.1413, 0.0294, 0.0153]], "relaxed_in": "r²SCAN", "starting_structure": "a measured one from the Crystallography Open Database"}, "ground_state": {"method": "r²SCAN", "program": "our DFT code", "energy_above_hull_meV_per_atom": 10, "magnetic_order": "none"}, "notes_on_the_results": {"notes": ["VASP then ran DD-RSH-CAM on two of the defect's structures and on the perfect cell, with the atoms held. Those are the states that were stable in r²SCAN or might become so, and the hybrid hasn't tested any other charge. The valence-band top is the perfect cell's highest level, moved by r²SCAN's step from its k-point to the true top, and the gap of 6.3 eV is DD-RSH-CAM's by our DFT code. DD-RSH-CAM's share of exact exchange falls from 100% at short range to 29% at long range, which is the inverse of the crystal's electronic permittivity, and is half way between at 0.3 Å.", "The study in r²SCAN has these doubts. A hole traps itself beside it by 0.51 eV, and in the perfect crystal by 0.47 eV, so the defect hardly binds it, and the energy and levels at a charge of +1 aren't counted. The hybrid ran only on its structures, so a level beside a charge of +1 isn't settled here either.", "As the Fermi level rises through the gap, the defect's charge seems to go from +1 to 0. (+1/0) isn't settled, and came out 1.47 eV above the valence-band top and 4.88 eV below the conduction-band bottom. No negative state was found to be stable in the gap.", "Counting from the valence-band top, the study from r²SCAN's energies, in HSE06's gap of 4.5 eV, has (+1/0) at 0.51 eV. That puts (+1/0) 4.00 eV below HSE06's conduction-band bottom. That study's energy at a charge of +1 isn't plain r²SCAN's, whose self-interaction tends to spread a carrier. The trapped hole's energy is taken from its orbital, as calculated in the same structure without that carrier. Not all of that study's levels are settled.", "At a charge of 0, it has 6 O at 2.22 to 2.29 Å, where Zn had 6 O at 2.07 to 2.17 Å. At a charge of +1, with one unpaired electron and 78% of the atoms' spin on one O, it has 6 O at 2.24 to 2.33 Å, where Zn had 6 O at 2.07 to 2.17 Å.", "At a charge of +1, DD-RSH-CAM leaves a force of 1.8 eV/Å, net of any in the perfect cell, on an atom, so that state might gain up to some tenths of an eV by relaxing. With self-interaction taken out, the study in r²SCAN traps a hole 0.51 eV from the valence-band top, at a charge of +1. Methods can differ by half an eV or more on such a carrier, even on one structure."], "on_the_method": {"known_error": "This sort of defect wasn't checked systematically, but donors' levels deeper than 0.1 eV were 0.4 eV from measured ones on average, and anion vacancies' 0.2 eV."}}, "run_times": {"this_property": ["Our DFT code, r²SCAN DFPT permittivity and Born charges with their ground state (20 atoms, 45 k-points, further k-points of its own for the field's response): 22 s on 16 vCPUs (AMD EPYC).", "Our DFT code, RPA@r²SCAN dielectric matrix at one q-point with its ground state (20 atoms, 2 k-points, 996 empty bands, 150 eV screening cutoff): 33 s on 16 vCPUs (Intel Xeon).", "Our DFT code, DD-RSH-CAM single point (20 atoms, 30 k-points): 37 s on 16 vCPUs (AMD EPYC).", "Our DFT code, DD-RSH-CAM's screened stand-in single point with band energies (20 atoms, 30 k-points, bands at 1 k-point): 95 s on 16 vCPUs (Intel Xeon).", "Our DFT code, r²SCAN single point (20 atoms, 45 k-points): 20 s on 4 vCPUs (Intel Xeon Platinum 8488C).", "Our DFT code, HSE06 single point with band energies (20 atoms, 30 k-points, bands at 1 k-point): 74 s on 16 vCPUs (Intel Xeon).", "Our DFT code, r²SCAN single point with band energies (20 atoms, 90 k-points, bands at 4 k-points): 11 s on 4 vCPUs (AMD EPYC).", "Our DFT code, r²SCAN DFPT Γ-point phonons, permittivity and Born charges with their ground state (20 atoms, 45 k-points, further k-points of its own for the field's response): 44 s on 16 vCPUs (AMD EPYC).", "pydefect, finite-size charge corrections, 20 runs: 1 to 4 s each on 4 vCPUs (AMD EPYC), summing to 50 s.", "Its runs, timed or not, include those on the perfect crystal, and the semilocal search for the defect's structures."]}}